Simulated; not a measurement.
{"formula": "AgCu2O2(SO4)2", "space_group": "C2/m", "property": "phonon spectrum", "method": {"name": "harmonic phonons by finite displacements in r²SCAN", "program": "Our DFT code for the forces and phonopy 4.13 for the dynamical matrices, with our own scripts for the force constants, their interpolation and the sums", "known_error": "In our tests of r²SCAN, 11 of 136 crystals with a measured structure had an imaginary mode, and in 7 crystals whose lowest mode was at 20i to 73i cm⁻¹, VASP's lay within 9 cm⁻¹ of it. Those tests had phonopy's usual interpolation, and not this one, which hasn't been tested against measurement. It's least sure for the softest sound waves, which it can make too stiff or too soft, above all in layers, chains or molecules."}, "notes": ["The force constants are from frozen waves at 6 distinct wavevectors, on a superlattice that is at least 10 Å across. The softest waves were calculated again with more k-points.", "The electrons are smeared by 0.15 eV, which weakens any anomaly that comes from the Fermi surface.", "The zone's boundary is listed only where a wave doubles the cell.", "The k-points can move a metal's low modes far: in our tests a denser mesh raised one by half in one metal, and made a large imaginary one real in another.", "The spectrum is that of this magnetic state, and weak moments that the real metal lacks could hide an instability.", "A negative frequency is an imaginary one.", "Wavevectors q are in the reciprocal axes of the conventional cell.", "The remaining notes are on the crystal's structure and ground state.", "r²SCAN binds monovalent Cu in oxides too weakly against divalent Cu and the metal, by about 0.1 eV for each Cu atom in our test against measurement. So it makes Cu₂O unstable against CuO and Cu, though the real one is stable.", "Without a U, r²SCAN can turn an insulating oxide or halide with moments into a metal.", "r²SCAN can give a metal moments that are too large, or that the real one lacks, and can choose the wrong order."], "caution": "Some of these results are doubtful; see the notes after them.", "values": {"has_imaginary_modes": true, "most_imaginary_frequency_cm-1": -59, "most_imaginary_at": "q = (0, 0, 1/2)", "highest_frequency_cm-1": 1241, "optical_frequencies_at_gamma_cm-1": [-47, 56, 67, 74, 104, 110, 119, 122, 125, 140, 188, 189, 192, 226, 244, 268, 271, 305, 312, 337, 403, 455, 460, 477, 489, 556, 562, 568, 584, 614, 617, 627, 633, 699, 872, 900, 901, 910, 1085, 1088, 1226, 1241], "frequencies_at_zone_boundary_cm-1": {"q = (0, 0, 1/2)": [-59, 46, 47, 48, 49, 68, 84, 96, 97, 113, 122, 138, 150, 164, 196, 196, 221, 248, 261, 265, 315, 316, 337, 405, 458, 460, 480, 485, 560, 561, 564, 585, 613, 618, 631, 631, 699, 871, 897, 907, 913, 1085, 1088, 1233, 1239], "q = (1/2, 1/2, 0)": [28, 51, 54, 70, 72, 76, 81, 120, 127, 140, 149, 158, 175, 185, 207, 214, 216, 265, 274, 283, 292, 319, 334, 453, 457, 477, 480, 518, 529, 565, 569, 605, 606, 629, 633, 655, 661, 886, 895, 903, 907, 1092, 1103, 1224, 1239], "q = (1, 0, 0)": [36, 49, 53, 59, 71, 78, 96, 120, 128, 136, 149, 163, 176, 191, 204, 209, 236, 246, 260, 273, 298, 299, 324, 434, 466, 469, 471, 476, 565, 569, 570, 593, 607, 615, 628, 637, 695, 871, 903, 906, 915, 1100, 1115, 1230, 1232], "q = (1/2, 1/2, 1/2)": [40, 60, 61, 68, 70, 80, 89, 110, 122, 143, 150, 162, 163, 186, 205, 211, 214, 266, 273, 288, 297, 321, 335, 451, 456, 478, 480, 518, 530, 564, 569, 610, 610, 627, 631, 656, 661, 890, 897, 904, 904, 1094, 1101, 1230, 1234], "q = (1, 0, 1/2)": [43, 48, 68, 68, 69, 83, 108, 116, 135, 143, 147, 149, 171, 196, 210, 212, 215, 248, 255, 259, 303, 315, 332, 433, 460, 468, 473, 479, 562, 569, 570, 594, 608, 609, 634, 634, 695, 875, 900, 910, 913, 1104, 1116, 1223, 1238]}, "dispersion_cm-1": {"(ζ, 0, 0)": {"ζ = 0": [-47, 0, 0, 0, 56, 67, 74, 104, 110, 119, 122, 125, 140, 188, 189, 192, 226, 244, 268, 271, 305, 312, 337, 403, 455, 460, 477, 489, 556, 562, 568, 584, 614, 617, 627, 633, 699, 872, 900, 901, 910, 1085, 1088, 1226, 1241], "ζ = 1/2*": [25, 44, 56, 73, 75, 86, 96, 115, 125, 126, 133, 141, 162, 166, 199, 203, 219, 251, 256, 263, 316, 318, 326, 422, 458, 462, 477, 484, 559, 563, 569, 589, 610, 611, 632, 637, 697, 875, 898, 908, 908, 1092, 1103, 1226, 1239], "ζ = 1": [36, 49, 53, 59, 71, 78, 96, 120, 128, 136, 149, 163, 176, 191, 204, 209, 236, 246, 260, 273, 298, 299, 324, 434, 466, 469, 471, 476, 565, 569, 570, 593, 607, 615, 628, 637, 695, 871, 903, 906, 915, 1100, 1115, 1230, 1232]}, "(0, ζ, 0)": {"ζ = 0": [-47, 0, 0, 0, 56, 67, 74, 104, 110, 119, 122, 125, 140, 188, 189, 192, 226, 244, 268, 271, 305, 312, 337, 403, 455, 460, 477, 489, 556, 562, 568, 584, 614, 617, 627, 633, 699, 872, 900, 901, 910, 1085, 1088, 1226, 1241], "ζ = 1/2*": [31, 55, 60, 69, 69, 88, 105, 107, 120, 144, 152, 155, 167, 190, 193, 209, 213, 261, 276, 291, 293, 322, 334, 450, 460, 472, 482, 522, 525, 563, 569, 605, 613, 627, 630, 654, 661, 891, 895, 903, 904, 1092, 1102, 1227, 1236], "ζ = 1": [36, 49, 53, 59, 71, 78, 96, 120, 128, 136, 149, 163, 176, 191, 204, 209, 236, 246, 260, 273, 298, 299, 324, 434, 466, 469, 471, 476, 565, 569, 570, 593, 607, 615, 628, 637, 695, 871, 903, 906, 915, 1100, 1115, 1230, 1232]}, "(0, 0, ζ)": {"ζ = 0": [-47, 0, 0, 0, 56, 67, 74, 104, 110, 119, 122, 125, 140, 188, 189, 192, 226, 244, 268, 271, 305, 312, 337, 403, 455, 460, 477, 489, 556, 562, 568, 584, 614, 617, 627, 633, 699, 872, 900, 901, 910, 1085, 1088, 1226, 1241], "ζ = 1/4*": [-50, 26, 26, 44, 57, 63, 77, 100, 105, 112, 124, 133, 145, 174, 194, 196, 224, 245, 264, 266, 313, 315, 337, 404, 457, 459, 479, 487, 557, 561, 566, 584, 613, 617, 629, 633, 699, 872, 898, 905, 911, 1085, 1088, 1229, 1240], "ζ = 1/2": [-59, 46, 47, 48, 49, 68, 84, 96, 97, 113, 122, 138, 150, 164, 196, 196, 221, 248, 261, 265, 315, 316, 337, 405, 458, 460, 480, 485, 560, 561, 564, 585, 613, 618, 631, 631, 699, 871, 897, 907, 913, 1085, 1088, 1233, 1239]}}, "density_of_states": {"bin_width_cm-1": 100, "percent_of_modes": [15, 17, 12, 6, 11, 9, 12, 0, 4, 5, 3, 2, 4], "percent_imaginary": 0.1}, "mean_frequency_cm-1": null, "zero_point_energy_meV_per_atom": null, "vibrational_entropy_J_per_K_mol_atoms": null, "isochoric_heat_capacity_J_per_K_mol_atoms": null}, "structure": {"cell": {"a": 8.705, "b": 5.9, "c": 7.951, "beta": 119.39}, "sites": [["Ag", "2a", 0, 0, 0], ["Cu", "4f", 0.25, 0.25, 0.5], ["S", "4i", 0.4255, 0, 0.208], ["O", "4i", 0.1628, 0, 0.545], ["O", "4i", 0.306, 0, 0.0026], ["O", "4i", 0.3355, 0, 0.3222], ["O", "8j", 0.0421, 0.2905, 0.2568]], "relaxed_in": "r²SCAN", "starting_structure": "a calculated one from the Materials Project"}, "ground_state": {"method": "r²SCAN", "program": "our DFT code", "energy_above_hull_meV_per_atom": 147, "magnetic_order": "ferromagnetic", "kind_of_order_is_decided_in_this_method": false}, "notes_on_the_results": {"notes": ["For the interpolation, each force constant is shared among its pair's periodic images, with weights that fall as the seventh power of their distance, and the shares are then adjusted to meet Born and Huang's conditions of rotational invariance and zero stress. That leaves the modes at the superlattice's own wavevectors as they were calculated.", "There are imaginary modes at 2 of the 6 wavevectors that were calculated. The lowest calculated mode is 59i cm⁻¹ at q = (0, 0, 1/2). It has 50% of its kinetic energy on O and 41% on Cu. O moves furthest. So in r²SCAN the crystal would distort at 0 K, but that functional can invent such a mode in a magnetic metal. In our test it gave a stable ferromagnet (hcp Co) a mode of about 250i cm⁻¹ in two codes, where PBEsol has a real one at 266 cm⁻¹.", "The sums over the modes don't count as values, since they need every mode to be real. With every imaginary mode taken as a real one of the same size, the sums over the zone give a mean frequency of 442 cm⁻¹, a zero-point energy of 82.2 meV per atom, and at 298 K an entropy of 20.7 and a heat capacity of 17.1 J/(K·mol of atoms). The lowest gap in the spectrum runs from 337 to 403 cm⁻¹.", "It's calculated as a metal, without LO–TO splitting, so if the real crystal has a gap, the top of each band of modes may be too low.", "The forces are those of its calculated ferromagnetic order at 0 K.", "The dispersion's lines are in the reciprocal axes of the conventional cell, and run from Γ up to the wave that doubles the primitive cell. A point with * is interpolated, which is least sure for the lowest branches, and can make a real mode imaginary, or an imaginary one real.", "The remaining notes are on the crystal's structure and ground state.", "The magnetic order is undecided, since the lowest states are too close to rank with confidence."]}, "run_times": {"this_property": ["Our DFT code, r²SCAN single point, 210 runs (spin-polarised): from 20 s (15 atoms, 256 k-points) to 3.9 min (30 atoms, 240 k-points) on 16 vCPUs (AMD EPYC), summing to 6.1 h.", "phonopy, phonon spectrum and thermal properties from given force constants (15 atoms): 3 s on 4 vCPUs (AMD EPYC).", "phonopy, phonon spectrum and thermal properties from given force constants (15 atoms): 7 s on 1 vCPU (Intel Xeon).", "phonopy, phonon density of states from given force constants (15 atoms): 3 s on 1 vCPU (Intel Xeon).", "phonopy, phonon dispersion from given force constants (15 atoms): 1 s on 1 vCPU (Intel Xeon).", "Together these used 98 vCPU-hours."]}}